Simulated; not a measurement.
{"formula": "K6Na14MgTl18", "space_group": "Pm-3", "property": "Bader charges", "method": {"name": "r²SCAN, with Bader's analysis of the density", "program": "our DFT code", "known_error": "In our tests on over 100 crystals, our DFT code's and VASP's mean charges of an element differed by 0.01 e in the median, and by about 0.3 e at most, in perchlorates, where our DFT code's match a calculation with all the electrons."}, "notes": ["Sites are numbered by element in the order of the structure's list, and are given only where an element's atoms differ by 0.05 e or more.", "A Bader charge is not an oxidation state: in a salt it's usually smaller, and in an alloy it also counts how the atoms share the space.", "Our own script averages the atoms' charges, and gives any maximum of the density on a bond between two like atoms of a non-metal or metalloid to those atoms.", "The values leave out spin–orbit coupling.", "The remaining notes are on the crystal's structure and ground state.", "With spin–orbit coupling a gap in r²SCAN is usually too narrow, so it needn't be nearer the real one than the gap without."], "caution": "The crystal's structure or ground state is in some doubt; see the notes after the results.", "values": {"mean_charges_e": {"K": 0.71, "Na": 0.76, "Mg": 1.51, "Tl": -0.91}, "charges_of_unlike_sites_e": {"Tl1": -1.01, "Tl2": -0.86}, "mean_basin_volumes_Å3": {"K": 25.2, "Na": 12.5, "Mg": 7.1, "Tl": 47.8}}, "structure": {"cell": {"a": 10.607}, "sites": [["K", "6f", 0.1878, 0, 0.5], ["Na", "6g", 0.3316, 0.5, 0], ["Na", "8i", 0.2812, 0.2812, 0.2812], ["Mg", "1a", 0, 0, 0], ["Tl", "6h", 0.2796, 0.5, 0.5], ["Tl", "12j", 0, 0.1547, 0.2535]], "relaxed_in": "r²SCAN", "starting_structure": "a calculated one from the Materials Project"}, "ground_state": {"method": "r²SCAN", "program": "our DFT code", "energy_above_hull_meV_per_atom": 0, "magnetic_order": "none"}, "notes_on_the_results": {"notes": ["The remaining notes are on the crystal's structure and ground state.", "In r²SCAN, a gap as narrow as this crystal's is often half the real one, or less.", "Spin–orbit coupling takes the ground state's density of states at the Fermi level from 0.00 to 0.03 per eV per atom."]}, "run_times": {"this_property": ["Our DFT code, r²SCAN single point with Bader charges (39 atoms, 32 k-points): 25 s on 16 vCPUs (Intel Xeon)."]}}